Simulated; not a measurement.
{"formula": "C8H24O12Si8", "space_group": "R-3", "property": "lattice thermal conductivity", "of": {"temperature_K": 300}, "method": {"name": "the phonons' Boltzmann equation with three-phonon, four-phonon and isotope scattering, and wave-like tunnelling between branches, on forces from r²SCAN+rVV10", "program": "The DFT code, phono3py 4.13 and FourPhonon 1.3, with our own scripts for the force constants", "known_error": "In our tests near 300 K, some in PBEsol, crystals that were too anharmonic for this method or had imaginary modes came out at 0.3 to 4 times the measured value."}, "notes": ["An element's sites are numbered in the order in which the structure lists them.", "Wavevectors q are in the reciprocal axes of the conventional cell.", "The remaining notes are on the crystal's structure and ground state.", "In a crystal of molecules, the gap in r²SCAN+rVV10 was typically 35 to 45% narrower than by G₀W₀ in our tests."], "caution": "Some of these results are doubtful; see the notes after them.", "values": {"conductivity_W_per_m_K": null}, "structure": {"cell": {"a": 12.199, "c": 12.738}, "sites": [["H", "18f", 0.0129, 0.2775, 0.1717], ["H", "18f", 0.018, 0.9267, 0.6129], ["H", "18f", 0.0266, 0.249, 0.5007], ["H", "18f", 0.0357, 0.611, 0.0495], ["Si", "6c", 0, 0, 0.2127], ["Si", "18f", 0.0156, 0.7987, 0.0708], ["C", "6c", 0, 0, 0.3567], ["C", "18f", -0.0041, 0.3017, 0.5502], ["O", "18f", 0.0173, 0.884, 0.1696], ["O", "18f", 0.0836, 0.5326, 0.6601]], "relaxed_in": "r²SCAN+rVV10", "starting_structure": "a measured one from the Crystallography Open Database"}, "ground_state": {"method": "r²SCAN+rVV10", "program": "dft", "energy_above_hull_meV_per_atom": 20, "magnetic_order": "none"}, "notes_on_the_results": {"notes": ["The conductivity isn't settled, since the calculation gives its phonons a mean width of 63.3% of their frequencies, counting none as over 100%, which is too wide for the method, whose limit is 8%. That width may be the method's error, since the crystal has stiff bonds, with phonons up to 3134 cm⁻¹, and where such bonds swing, as in a molecular ion, this method can overstate four-phonon scattering. Without four-phonon scattering, whose calculated rates are unsure once they are so high, the mean width would be 4.9%. The fitted force constants give no imaginary phonon.", "Much of the heat would pass by tunnelling between modes, which this method overestimates in a crystal of weakly bound layers, chains or molecules. The solution itself came to 4.70 W/(m K), as a mean over directions. That and the figures below may be far off, and count as no values. In our tests, crystals that were too anharmonic mostly came out at 0.4 to 0.9 times their measured conductivities, but CuI at 4 times. The force constants were fitted to the forces in 48 randomly displaced supercells, with Born charges found by perturbation theory with r²SCAN.", "By direction, the solution came to 4.75 W/(m K) in the plane of a and b, and 4.59 along c. The lowest isn't settled, since much of it is tunnelling between modes, which this method overestimates across weakly bound layers or chains. The middle principal value, 4.75, may be too high, since 100% of it is tunnelling between modes, which this method overestimates across weakly bound chains or molecules.", "The heat capacity is 1.79 MJ/(m³ K). In displacements as large as classical thermal motion's, the cubic forces are 15% of the harmonic ones. The strongest bonds set that figure, which says little of a loosely held atom. Over all the modes, most of which carry little heat, the phonons' widths are on average 63.3% of their frequencies, and would be 4.9% without four-phonon scattering. Four-phonon collisions make 68% of the scattering of those that carry the heat.", "Half of the heat is carried by phonons below 20 cm⁻¹, and nine tenths below 386, in a spectrum that reaches 3134 and whose widest gap runs from 1451 to 3027. Half is carried by free paths of over 0.82 nm, in modes that hold 0.30% of the heat capacity. Half is carried by phonons that are faster than 1.8 km/s, and half by those that live longer than 0.48 ps. These medians follow whichever modes still carry the heat, so more scattering can raise them.", "By frequency, in steps of 200 cm⁻¹ from zero, the shares of the heat are 86, 5, 1, 1, 1 and 6%. By branch, counted from the lowest at each wavevector, the first 6 carry 41, 19, 11, 2, 1 and 1%, and the other 150 together 24%.", "These are the 8 modes with the largest shares of the heat on this mesh of 225 wavevectors, each with its number of equivalent wavevectors, its frequency, speed and lifetime, and their joint share: branch 1 at q = (1/5, 0, 0), ×6, 13 cm⁻¹, 2.5 km/s, 1.6 ps, 14.5%; branch 2 at q = (1/5, 0, 1/3), ×6, 18 cm⁻¹, 1.8 km/s, 1.6 ps, 8.0%; branch 3 at q = (1/5, 0, 0), ×6, 21 cm⁻¹, 3.2 km/s, 0.48 ps, 7.0%; branch 1 at q = (0, 1/5, 1/3), ×6, 13 cm⁻¹, 1.5 km/s, 1.3 ps, 5.0%; branch 1 at q = (1/5, 1/5, 0), ×6, 19 cm⁻¹, 1.6 km/s, 1.5 ps, 4.7%; branch 1 at q = (0, 0, 1/3), ×2, 19 cm⁻¹, 1.9 km/s, 1.3 ps, 3.6%; branch 2 at q = (0, 0, 1/3), ×2, 19 cm⁻¹, 1.9 km/s, 1.3 ps, 3.6%; branch 2 at q = (1/5, 0, 0), ×6, 16 cm⁻¹, 2.8 km/s, 0.25 ps, 2.7%. The modes nearest Γ also stand for the longer waves that the mesh misses, so their shares, and those of the lowest frequencies, depend on the mesh. The four-phonon rates are sampled at random, so the lifetime and share of a mode that is scattered mostly that way can be far off.", "It would be 5% higher without four-phonon scattering, the same with one isotope of each element, and the same by relaxation times. Tunnelling between modes gives 100% of it, or 4.7 W/(m K), which is left out of the shares of the heat above. In grains of 100 nm, whose walls scatter every phonon, it is 4.70 W/(m K), or 100% as much. That includes 4.7 W/(m K) of tunnelling, which was calculated again with the walls' scattering added to the modes' widths. Of the heat in those grains, tunnelling aside, half is carried below 20 cm⁻¹ and nine tenths below 386, and the lowest three branches carry 71%. Tunnelling isn't calculated again for the mean values without four-phonon scattering and with one isotope of each element, but is held at 4.7 W/(m K).", "By the fitted force constants, the lowest optical mode at Γ is 31 cm⁻¹, with 42% of its kinetic energy on O (24% on O2 and 18% on O1), 29% on C (16% on C2 and 13% on C1), 17% on Si (13% on Si2) and 12% on H; and the lowest mode of the waves that double the cell, at q = (1/2, 0, 1/2), is 18 cm⁻¹, with 39% of its kinetic energy on O (23% on O2 and 15% on O1), 38% on Si (30% on Si2) and 18% on C (13% on C2). Under 40 cm⁻¹ the fit can be off by tens of cm⁻¹, and can hide a weak instability. A mode can be low because its atoms are heavy, so these shares needn't show which atom is held most loosely.", "At 300 K its phonons are strongly damped. Heat then also shifts their frequencies, which is left out, and can change the value by a third or more. The widths and the four-phonon share may be too high, and the conductivity too low, since the crystal has stiff bonds, with phonons up to 3134 cm⁻¹, and where such bonds swing, as in a molecular ion, this method can overstate four-phonon scattering. Hydrogen's zero-point motion is large, and its effect on the force constants is left out. In our test, r²SCAN gave LiH 1.5 times its measured conductivity, and NaH 3 times a pressed pellet's.", "In its harmonic spectrum, by frozen waves, a mode at Γ or on the zone's boundary is too soft, beside the calculation's noise, to be sure of its frequency or that it's real."]}, "run_times": {"this_property": ["Drawing of randomly displaced supercells: 5 s on 4 vCPUs (AMD EPYC).", "r²SCAN+rVV10 single point, 52 runs: from 11 s (208 atoms, 1 k-point) to 37 s (260 atoms, 4 k-points) on 16 vCPUs, summing to 18 min.", "r²SCAN DFPT permittivity and Born charges with their ground state (52 atoms, 3×3×3 k-mesh, further k-points of its own for the field's response): 23 s on 16 vCPUs (Intel Xeon).", "phono3py and FourPhonon, phonon Boltzmann transport with three-phonon scattering and randomly sampled four-phonon processes, after a fit of force constants to given forces (52 atoms, 225 three-phonon q-points): 21 min on 16 vCPUs (AMD EPYC).", "Together these used 11 vCPU-hours."]}}